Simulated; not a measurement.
{"formula": "Y6MgSe8", "space_group": "Fm-3m", "property": "relaxed structure and formation energy", "method": {"name": "r²SCAN+rVV10", "program": "dft"}, "notes": ["A learned potential took the relaxation's first steps, and DFT finished it. No distortion of lower symmetry was looked for, except any that an order of spins or orbitals brings, so the crystal may be unstable against one.", "The hull is built from a list of measured and predicted phases of these elements, in the same method. Most of those were relaxed by a learned potential and then loosely by DFT, which in a few left the potential's cell as it was.", "In our tests the cohesive energies of 22 transition metals missed by 0.4 eV per atom on average, and a compound carries its elements' errors in proportion.", "The states at the Fermi level are averaged over about 0.1 eV.", "A label such as Se1 counts that element's sites, in the structure's order.", "The formation energy is relative to hcp Y (ferromagnetic in r²SCAN+rVV10, unlike the real metal; the moments lower that metal by about 40 meV per Y atom), hcp Mg and trigonal Se.", "Our list of phases has no other structure of this formula, so none was compared."], "values": {"formation_energy_eV_per_atom": -2.045, "energy_above_hull_meV_per_atom": 15, "cohesive_energy_eV_per_atom": 5.34, "band_gap_eV": 0.0, "states_at_fermi_level_per_eV_per_atom": 0.23, "unenhanced_sommerfeld_coefficient_mJ_per_K2_per_mol_of_atoms": 0.55, "density_g_per_cm3": 5.32, "volume_Å3_per_atom": 24.77, "magnetic_order": "none", "dimensions_of_bonding": 3, "is_polar": false, "nearest_neighbours_Å": {"Mg–Se": 2.78, "Y–Se": 2.85}, "neighbours": {"Y": "6 Se at 2.85 Å [YSe₆ octahedron]", "Mg": "6 Se at 2.78 Å [MgSe₆ octahedron]", "Se1": "6 Y at 2.85 Å", "Se2": "1 Mg at 2.78 Å and 4 Y at 2.85 Å"}, "lowest_mixture_of_other_formulas": [{"formula": "Y5Se6", "space_group": "C2/m", "share_of_atoms": 0.88, "formation_energy_eV_per_atom": -2.163, "structure_is_from": "Alexandria"}, {"formula": "MgSe", "space_group": "Fm-3m", "share_of_atoms": 0.107, "formation_energy_eV_per_atom": -1.473, "structure_is_from": "the Materials Project"}, {"formula": "Mg", "share_of_atoms": 0.013}], "energy_above_that_mixture_meV_per_atom": 15}, "structure": {"cell": {"a": 11.412}, "sites": [["Y", "24d", 0, 0.25, 0.25], ["Mg", "4a", 0, 0, 0], ["Se", "8c", 0.25, 0.25, 0.25], ["Se", "24e", 0.2436, 0, 0]], "relaxed_in": "r²SCAN+rVV10", "before_relaxation": {"source": "a calculated one from the Alexandria database", "space_group": "Fm-3m", "cell": {"a": 11.503}, "sites": [["Y", "24d", 0, 0.25, 0.25], ["Mg", "4a", 0, 0, 0], ["Se", "8c", 0.25, 0.25, 0.25], ["Se", "24e", 0.2431, 0, 0]]}}, "notes_on_the_results": {"notes": ["Through its 6 Se, Y shares edges with 8 Y and 2 Mg, and corners with 6 Y (Y–Se–Y 177 to 180°). Through its 6 Se, Mg shares edges with 12 Y.", "The relaxed crystal is itself among the listed phases, one from Alexandria.", "No lower state came from starting with parallel spins."], "on_the_method": {"known_error": "On compounds with a large volume per atom in our tests, it missed measured formation enthalpies by 0.06 eV per atom and volumes by 1.7% on average. Its competing phases and elements may have used any of our builds. Put on one zero, their energies agreed within 0.13 meV per atom in nine of ten, but about one magnetic run in fifty ended in another state."}}, "run_times": {"relaxation_and_ground_state": ["The learned potential PET-MAD, first guess at the structure, which DFT may not use (15 atoms): 14 s on 4 vCPUs (AMD EPYC).", "r²SCAN+rVV10 single point, 5 runs (15 atoms): from 11 s (5×5×5 k-mesh, light settings) to 17 s (5×5×5 k-mesh, spin-polarised, light settings) on 4 vCPUs (AMD EPYC), summing to 74 s.", "r²SCAN+rVV10 relaxation (15 atoms, 5×5×5 k-mesh, 5 steps): 8 s on 16 vCPUs (AMD EPYC).", "r²SCAN+rVV10 single point with band energies (15 atoms, 5×5×5 k-mesh, bands at 29 k-points): 9 s on 16 vCPUs (AMD EPYC).", "Together these used 10 vCPU-minutes."]}}